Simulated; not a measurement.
{"formula": "ScHfCu2Ge2", "space_group": "P3m1", "property": "relaxed structure and formation energy", "method": {"name": "r²SCAN", "program": "dft", "known_error": "On alloys and other crystals with few anions or none in our tests, it missed measured formation enthalpies by 0.05 eV per atom and volumes by 1.5% on average. Its competing phases and elements may have used any of our builds. Put on one zero, their energies agreed within 0.13 meV per atom in nine of ten, but about one magnetic run in fifty ended in another state."}, "notes": ["A learned potential took the relaxation's first steps, and DFT finished it. No distortion of lower symmetry was looked for, except any that an order of spins or orbitals brings, so the crystal may be unstable against one.", "The values with spin–orbit coupling rest on a further run, with no atom moved. All the others leave it out.", "The hull is built from a list of measured and predicted phases of these elements, in the same method. Most of those were relaxed by a learned potential and then loosely by DFT, which in a few left the potential's cell as it was.", "In our tests the cohesive energies of 22 transition metals missed by 0.4 eV per atom on average, and a compound carries its elements' errors in proportion.", "The states at the Fermi level are averaged over about 0.1 eV.", "A label such as Cu1 counts that element's sites, in the structure's order.", "The formation energy is relative to hcp Sc (ferromagnetic in r²SCAN, unlike the real metal; the moments lower that metal by about 40 meV per Sc atom), hcp Hf, fcc Cu and diamond Ge.", "Our list of phases has no other structure of this formula, so none was compared."], "structure": {"cell": {"a": 4.155, "c": 6.443}, "sites": [["Sc", "1a", 0, 0, 0], ["Hf", "1a", 0, 0, 0.4994], ["Cu", "1b", "1/3", "2/3", 0.3091], ["Cu", "1c", "2/3", "1/3", 0.7973], ["Ge", "1b", "1/3", "2/3", 0.7318], ["Ge", "1c", "2/3", "1/3", 0.2301]], "relaxed_in": "r²SCAN", "before_relaxation": {"source": "a calculated one from the Open Quantum Materials Database", "space_group": "P3m1", "cell": {"a": 4.192, "c": 6.432}, "sites": [["Sc", "1a", 0, 0, 0], ["Hf", "1a", 0, 0, 0.4993], ["Cu", "1b", "1/3", "2/3", 0.308], ["Cu", "1c", "2/3", "1/3", 0.7972], ["Ge", "1b", "1/3", "2/3", 0.7306], ["Ge", "1c", "2/3", "1/3", 0.2287]]}}, "values": {"formation_energy_eV_per_atom": -0.578, "energy_above_hull_meV_per_atom": 50, "cohesive_energy_eV_per_atom": 4.9, "band_gap_eV": 0.0, "states_at_fermi_level_per_eV_per_atom": 0.38, "unenhanced_sommerfeld_coefficient_mJ_per_K2_per_mol_of_atoms": 0.89, "density_g_per_cm3": 8.55, "volume_Å3_per_atom": 16.05, "magnetic_order": "none", "formation_energy_with_spin_orbit_eV_per_atom": -0.576, "band_gap_with_spin_orbit_eV": 0.0, "states_at_fermi_level_with_spin_orbit_per_eV_per_atom": 0.38, "dimensions_of_bonding": 3, "is_polar": true, "nearest_neighbours_Å": {"Cu–Ge": 2.44, "Hf–Cu": 2.69, "Sc–Cu": 2.73}, "neighbours": {"Sc": "6 Cu (3 at 2.73 and 3 at 3.12 Å), 6 Ge (3 at 2.82 and 3 at 2.96 Å) and 2 Hf at 3.22 and 3.23 Å", "Hf": "6 Cu (3 at 2.69 and 3 at 3.07 Å), 6 Ge (3 at 2.83 and 3 at 2.96 Å) and 2 Sc at 3.22 and 3.23 Å", "Cu1": "4 Ge (3 at 2.45 and 1 at 2.72 Å), 3 Hf at 2.69 Å and 3 Sc at 3.12 Å", "Cu2": "4 Ge (3 at 2.44 and 1 at 2.79 Å), 3 Sc at 2.73 Å and 3 Hf at 3.07 Å", "Ge1": "4 Cu (3 at 2.44 and 1 at 2.72 Å), 3 Hf at 2.83 Å and 3 Sc at 2.96 Å", "Ge2": "4 Cu (3 at 2.45 and 1 at 2.79 Å), 3 Sc at 2.82 Å and 3 Hf at 2.96 Å"}, "shortest_distances_of_other_pairs_Å": {"Cu–Cu": 3.96}, "lowest_mixture_of_other_formulas": [{"formula": "HfCuGe", "space_group": "I4/mmm", "share_of_atoms": 0.5, "formation_energy_eV_per_atom": -0.549, "structure_is_from": "the Materials Project"}, {"formula": "ScCuGe", "space_group": "P-62m", "share_of_atoms": 0.5, "formation_energy_eV_per_atom": -0.706, "structure_is_from": "the Materials Project"}], "energy_above_that_mixture_meV_per_atom": 50}, "notes_on_the_results": {"notes": ["No lower state came from starting with parallel or opposed spins."]}, "run_times": {"relaxation_and_ground_state": ["The learned potential PET-MAD, first guess at the structure, which DFT may not use (6 atoms): 13 s on 4 vCPUs (AMD EPYC).", "r²SCAN single point, 9 runs: from 8 s (6 atoms, 450 k-points, light settings) to 33 s (12 atoms, 225 k-points, spin-polarised, light settings) on 4 vCPUs (AMD EPYC), summing to 2.4 min.", "r²SCAN single point, 2 runs (12 atoms, 288 k-points, spin-polarised, light settings): 22 to 24 s each on 16 vCPUs (AMD EPYC).", "r²SCAN relaxation (6 atoms, 450 k-points, 6 steps): 21 s on 4 vCPUs (AMD EPYC).", "r²SCAN single point with band energies (6 atoms, 450 k-points, bands at 258 k-points): 22 s on 4 vCPUs (AMD EPYC).", "r²SCAN single point with density of states (6 atoms, 240 k-points, 1,920-point k-mesh for the density of states): 20 s on 4 vCPUs (AMD EPYC).", "r²SCAN+SOC single point with density of states (6 atoms, 240 k-points, 1,920-point k-mesh for the density of states): 20 s on 16 vCPUs (AMD EPYC).", "Together these used 32 vCPU-minutes."]}}